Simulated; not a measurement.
{"formula": "Mg2Ru2Sn", "space_group": "P4/mbm", "property": "Mössbauer parameters", "of": {"nucleus": "119Sn"}, "method": {"name": "r²SCAN", "program": "dft", "known_error": "In our tests its isomer shifts missed 27 measured ones by 0.12 mm/s on average, and its splittings were typically a quarter off, and too large for tin(II)."}, "notes": ["The parameters are for atoms at rest. Velocities are for the γ ray of 23.87 keV. The splitting has the sign of eQVzz, for the excited level's tabulated quadrupole moment Q of −132 mb (Stone, IAEA, INDC(NDS)-0833, 2021).", "The hyperfine field rests on the calculated magnetic order, leaves out its orbital and dipolar parts, and isn't given as a value. At Sb in Pd₂MnSb it was 15% too large (Phys. Rev. C 13, OSTI 7362589).", "The isomer shift is against CaSnO₃ or SnO₂, from the density at the nucleus by a straight line that is fitted to the measured shifts of 27 sites. How well it ranks similar crystals hasn't been tested.", "Spin–orbit coupling is left out, which can move the gradients at and beside Sn. In our tests it moved some heavy elements' by next to nothing, and Bi's in Bi₂Se₃ by over half.", "The gradients are those of the magnetic state, whose order, uneven filling of the orbitals or slight distortion can give a site a gradient or an asymmetry that the structure's symmetry forbids.", "The remaining notes are on the crystal's structure and ground state.", "The magnetic orders were compared without spin–orbit coupling, which is strong on Ru, and can change which is lowest."], "caution": "The crystal's structure or ground state is in some doubt; see the notes after the results.", "values": {"sites": {"Sn": {"isomer_shift_mm_per_s": 1.72, "quadrupole_splitting_mm_per_s": -2.73, "Vzz_1e21_V_per_m2": 32.9, "asymmetry": 0, "Vzz_axis": "along c", "contact_hyperfine_field_T": null}}}, "structure": {"cell": {"a": 6.583, "c": 4.216}, "sites": [["Mg", "4g", 0.1645, 0.6645, 0], ["Ru", "4h", 0.3694, 0.8694, 0.5], ["Sn", "2b", 0, 0, 0.5]], "relaxed_in": "r²SCAN", "starting_structure": "a calculated one from the Alexandria database"}, "ground_state": {"method": "r²SCAN", "program": "dft", "energy_above_hull_meV_per_atom": 86, "magnetic_order": "ferromagnetic", "kind_of_order_is_decided_in_this_method": false}, "notes_on_the_results": {"notes": ["At Sn the calculation gives a contact hyperfine field of −11.3 T, counted as positive along the crystal's net spin moment.", "By Löwdin's projections, Sn's valence shell holds 1.44 s and 3.12 p electrons, of which the p orbital along the axis of Vzz holds 0.92 electrons, and the two across it 1.10 each on average. These counts move charge from anions to cations, so they compare only between sites with like neighbours, and to about 0.03 electron. In our tests an imbalance of under 0.2 electron followed the gradient poorly. In a few test crystals an s electron was worth about +3.6 mm/s of shift, and a p electron −0.4.", "The remaining notes are on the crystal's structure and ground state.", "The magnetic order is undecided, since the lowest states are too close to rank with confidence. DFT often gives a metal weak moments that the real one lacks, so this one's may not be real."]}, "run_times": {"this_property": ["r²SCAN single point with electric field gradients, 2 runs (10 atoms, spin-polarised): 32 s (2,106 k-points) and 41 s (980 k-points) on 16 vCPUs.", "r²SCAN single point (10 atoms, 512 k-points, spin-polarised): 35 s on 16 vCPUs (Intel Xeon).", "Together these used 29 vCPU-minutes."]}}